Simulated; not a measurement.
{"formula": "Y6P5", "space_group": "C2/m", "property": "optical response and colour of a metal", "method": {"name": "r²SCAN", "program": "dft", "known_error": "In our tests on 21 metals, its reflectance near 633 nm missed the measured one by 4 percentage points in the median, but by 19 to 28 in copper, TiN and AuAl₂, and in an earlier test by 38 in VN."}, "notes": ["The spectrum is that of independent particles, without local fields or spin–orbit coupling. The free electrons' damping isn't calculated, but taken as 0.1 eV. The transitions between bands are smeared by 0.1 eV, and their lifetimes, which would smooth peaks and dips, are left out.", "A reflectance is a flat surface's at normal incidence, and the colour is that of its mirror reflection in daylight. They and ε are means over polarisations. The film is free-standing and has that mean ε, and the sunlight is AM1.5G. The sphere is far smaller than the wavelength, and a value for a range is a mean over photon energy.", "The lowest plasmon is taken as the first energy at which ε₁ rises through zero with an ε₂ under 2, or under 5 if that zero is sharp. The strongest peak of energy loss can lie far higher. Over 8 eV ε₁ often grazes zero, so the plasmon can be many eV wide, and another zero could have counted. Its energy hasn't been tested against measurement."], "values": {"unscreened_plasma_energy_of_free_electrons_eV": 2.55, "least_unscreened_plasma_energy_over_polarisations_eV": 2.46, "polarisation_of_plasmon_and_onset": "none, as they are those of the mean ε", "lowest_plasmon_eV": 16.02, "interband_onset_eV": null, "reflectance_percent": {"450 nm": 36, "550 nm": 36, "633 nm": 34, "650 nm": 33}, "permittivity_at_633_nm": {"ε1": 9.1, "ε2": 7.9}, "interband_ε2": {"0.5 eV": 18, "0.75 eV": 13, "1 eV": 10, "1.25 eV": 6.0, "1.5 eV": 4.1, "2 eV": 8.0, "3 eV": 8.2, "5 eV": 8.1}, "colour_CIELAB": {"L*": 66, "a*": -3, "b*": 0, "C*": 3}, "sunlight_absorbed_by_an_opaque_piece_percent": 65, "daylight_through_a_10_nm_film_percent": 40, "width_of_hyperbolic_range_eV": 0.0, "absorption_of_a_small_sphere_in_water_um2_per_um3": {"400 to 700 nm": 13, "700 to 1350 nm": 8.1}, "mean_interband_ε2_from_800_to_2500_nm": 9.7}, "structure": {"cell": {"a": 6.915, "b": 11.961, "c": 6.917, "beta": 109.46}, "sites": [["Y", "4i", 0.2438, 0, 0.7553], ["Y", "8j", 0.245, 0.1705, 0.2472], ["P", "2a", 0, 0, 0], ["P", "4g", 0, 0.3342, 0], ["P", "4h", 0, 0.1667, 0.5]], "relaxed_in": "r²SCAN", "starting_structure": "a calculated one from the Alexandria database"}, "ground_state": {"method": "r²SCAN", "program": "dft", "energy_above_hull_meV_per_atom": 0, "magnetic_order": "none"}, "notes_on_the_results": {"notes": ["The free electrons' plasma energy is 2.55 eV (2.7 perpendicular to the bc plane, 2.5 along b and 2.5 along c). The mean ε₁ first rises through zero at 0.88 eV, but with an ε₂ of 12 that is too damped to count as a plasmon. The lowest zero that is sharp, or has little loss, is the plasmon at 16.02 eV.", "Up to 8 eV, the mean ε₂ of the transitions between bands has local peaks of 10 at 2.4 eV and 8.7 at 4.5 eV. It is already over 1 at 0.3 eV, the lowest energy that is looked at, so no onset is given. A clear window, in which it stays under 1 just above the plasmon, is looked for only where the plasmon lies under 5 eV.", "Between 0.5 and 5 eV, a small sphere of it in water absorbs with its most prominent peak at 1.16 eV, where its cross-section for each volume is 12 μm² per μm³ and ε is 0.70 + 6.2i for the polarisation that absorbs most. By 5 eV that cross-section has risen further, to 46. The sphere's plasmon needs ε₁ near −3.5 and a small ε₂.", "From 6.10 eV to 6.48 eV, ε₁ is negative for one polarisation and positive for another, and that is the widest of several such stretches. But to count as hyperbolic it has to be larger in size than ε₂ in both, and no such range is 0.05 eV wide. Within that stretch it comes nearest at 6.32 eV, where ε is −0.37 + 7.0i at 29° from a and 0.37 + 7.2i along b."]}, "run_times": {"this_property": ["r²SCAN single point with independent-particle optics (11 atoms, 240 k-points, 152 bands, k·p interpolation between the k-points): 51 s on 16 vCPUs (AMD EPYC)."]}}